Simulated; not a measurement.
{"formula": "LiAg2NpSe4", "space_group": "P2/m", "property": "relaxed structure and formation energy", "method": {"name": "r²SCAN", "program": "dft", "known_error": "On compounds of Pa to Cm in our tests, with or without rVV10, it missed over 50 measured formation enthalpies by 0.07 to 0.08 eV per atom and 147 volumes by 2.2% on average."}, "notes": ["A learned potential took the relaxation's first steps, and DFT finished it. No distortion of lower symmetry was looked for, except any that an order of spins or orbitals brings, so the crystal may be unstable against one.", "The values with spin–orbit coupling rest on a further run, with no atom moved and the spins started along c. All the others leave it out. With Pa to Cm we haven't tested the coupling's effect on the formation energy against measurement, and it can differ much between functionals and between programs.", "The hull is built from a list of measured and predicted phases of these elements, in the same method. Most of those were relaxed by a learned potential and then loosely by DFT, which in a few left the potential's cell as it was.", "In our tests the cohesive energies of 22 transition metals missed by 0.4 eV per atom on average, and a compound carries its elements' errors in proportion.", "In our tests the cohesive energies of Th to Cm missed by up to 1 eV per atom.", "The states at the Fermi level are averaged over about 0.1 eV.", "A label such as Ag1 counts that element's sites, in the structure's order.", "The formation energy is relative to bcc Li, fcc Ag, α-Np and trigonal Se.", "Our list of phases has no other structure of this formula, so none was compared.", "A partly filled 5f shell has several states in r²SCAN, and a calculation can end in one that is up to 0.1 eV per atom above the lowest, with another gap and another ranking of the magnetic orders.", "The moments on neptunium are the spins alone, without the orbital moment, which opposes the spin and is usually as large or larger. The real moments on neptunium, and their order, may be quite different, or they may vanish.", "Neptunium has no stable isotope, so this crystal is radioactive.", "r²SCAN puts the filled 5f levels of neptunium too high and the empty ones too low, which can close a gap, and then makes its magnetic order unreliable.", "r²SCAN can give a metal moments that are too large, or that the real one lacks, and can choose the wrong order."], "caution": "Some of these results are doubtful; see the notes after them.", "structure": {"cell": {"a": 6.525, "b": 4.179, "c": 6.962, "beta": 108.47}, "sites": [["Li", "1a", 0, 0, 0], ["Ag", "1e", 0.5, 0.5, 0], ["Ag", "1g", 0.5, 0, 0.5], ["Np", "1f", 0, 0.5, 0.5], ["Se", "2m", 0.2502, 0, 0.7415], ["Se", "2n", 0.2372, 0.5, 0.2389]], "relaxed_in": "r²SCAN", "before_relaxation": {"source": "a calculated one from the Alexandria database", "space_group": "P2/m", "cell": {"a": 6.539, "b": 4.171, "c": 6.972, "beta": 109.18}, "sites": [["Li", "1a", 0, 0, 0], ["Ag", "1e", 0.5, 0.5, 0], ["Ag", "1g", 0.5, 0, 0.5], ["Np", "1f", 0, 0.5, 0.5], ["Se", "2m", 0.2428, 0, 0.7443], ["Se", "2n", 0.2369, 0.5, 0.245]]}}, "values": {"formation_energy_eV_per_atom": -0.866, "energy_above_hull_meV_per_atom": 89, "cohesive_energy_eV_per_atom": 3.59, "band_gap_eV": 0.0, "states_at_fermi_level_per_eV_per_atom": 0.36, "unenhanced_sommerfeld_coefficient_mJ_per_K2_per_mol_of_atoms": 0.84, "density_g_per_cm3": 7.15, "volume_Å3_per_atom": 22.51, "magnetic_order": "ferromagnetic", "kind_of_order_is_decided_in_this_method": false, "net_moment_μB_per_formula_unit": 2.26, "formation_energy_with_spin_orbit_eV_per_atom": -0.863, "band_gap_with_spin_orbit_eV": 0.0, "states_at_fermi_level_with_spin_orbit_per_eV_per_atom": 0.37, "dimensions_of_bonding": 3, "is_polar": false, "nearest_neighbours_Å": {"Ag–Se": 2.69, "Np–Se": 2.74, "Li–Se": 2.79}, "neighbours": {"Li": "6 Se (2 at 2.79 and 4 at 2.81 Å) [LiSe₆ octahedron, angles 84 to 96°]", "Ag1": "6 Se (2 at 2.74 and 4 at 2.90 Å) [AgSe₆ octahedron]", "Ag2": "6 Se (2 at 2.69 and 4 at 2.94 Å) [AgSe₆ octahedron]", "Np": "6 Se (2 at 2.74 and 4 at 2.85 Å) [NpSe₆ octahedron, angles 86 to 94°]", "Se1": "3 Ag (1 at 2.69 and 2 at 2.90 Å), 1 Li at 2.79 Å and 2 Np at 2.85 Å", "Se2": "1 Np at 2.74 Å, 3 Ag (1 at 2.74 and 2 at 2.94 Å) and 2 Li at 2.81 Å"}, "shortest_distances_of_other_pairs_Å": {"Li–Ag": 3.87, "Ag–Np": 3.87}, "lowest_mixture_of_other_formulas": [{"formula": "Ag2Se", "space_group": "P2_12_12_1", "share_of_atoms": 0.375, "formation_energy_eV_per_atom": -0.132, "structure_is_from": "the Materials Project"}, {"formula": "NpSe3", "space_group": "P2_1/m", "share_of_atoms": 0.25, "formation_energy_eV_per_atom": -1.282, "structure_is_from": "the Materials Project"}, {"formula": "Li2Se", "space_group": "Fm-3m", "share_of_atoms": 0.188, "formation_energy_eV_per_atom": -1.429, "structure_is_from": "the Materials Project"}, {"formula": "NpSe2", "space_group": "Pbcm", "share_of_atoms": 0.188, "formation_energy_eV_per_atom": -1.69, "structure_is_by_analogy": true}], "energy_above_that_mixture_meV_per_atom": 89}, "notes_on_the_results": {"notes": ["Through its 6 Se, Li shares edges with 2 Li, 6 Ag and 4 Np, and corners with 6 Ag. Through its 6 Se, Ag1 shares edges with 4 Li, 6 Ag and 2 Np, and corners with 6 Np. Through its 6 Se, Ag2 shares edges with 2 Li, 6 Ag and 4 Np, and corners with 6 Li. Through its 6 Se, Np shares edges with 4 Li, 6 Ag and 2 Np, and corners with 6 Ag.", "The magnetic order is undecided, since the lowest states are too close to rank with confidence."]}, "run_times": {"relaxation_and_ground_state": ["The learned potential PET-OMat, first guess at the structure, which DFT may not use (8 atoms): 8 s on 4 vCPUs (Intel Xeon).", "r²SCAN single point, 2 runs (8 atoms): 70 s (250 k-points, light settings) and 5.2 min (54 k-points, spin-polarised) on 4 vCPUs (Intel Xeon).", "r²SCAN single point, 16 runs (spin-polarised): from 68 s (16 atoms, 5×5×5 k-mesh, light settings) to 22 min (16 atoms, 240 k-points) on 16 vCPUs (Intel Xeon), summing to 99 min.", "r²SCAN relaxation (8 atoms, 224 k-points, spin-polarised, 8 steps): 3.6 min on 16 vCPUs (Intel Xeon).", "r²SCAN single point with band energies, 2 runs (8 atoms, 480 k-points, spin-polarised): 6.7 min (bands at 348 k-points) and 7.5 min (bands at 26 k-points) on 16 vCPUs (Intel Xeon).", "r²SCAN single point with density of states (8 atoms, 120 k-points, 960-point k-mesh for the density of states, spin-polarised): 2.6 min on 16 vCPUs (Intel Xeon).", "r²SCAN+SOC single point with density of states (8 atoms, 120 k-points, 960-point k-mesh for the density of states): 5.0 min on 16 vCPUs (Intel Xeon).", "Together these used 34 vCPU-hours."]}}